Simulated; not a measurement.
{"formula": "MgCdTe2", "space_group": "P-4m2", "property": "point defect", "of": {"defect": "In on Cd's site"}, "method": {"name": "HSE06 supercell at one k-point, with the atoms held where r²SCAN+rVV10 left them after a search in PBEsol, and corrected for its size", "program": "VASP 6.6.1, with our DFT code for the band gap and the permittivities, and pydefect 0.10.1 for the correction", "known_error": "Twenty donors' levels were 0.13 eV from measured ones on average, but the eight deeper than 0.1 eV were 0.3 off and the worst 1.2."}, "notes": ["Charges from +1 to −1 were calculated, in a supercell of 48 atoms whose images lie 12.1 Å apart. There, at one mean-value k-point, away from Γ, VASP relaxed eleven defect structures with PBEsol, and then, with r²SCAN+rVV10, the best at each charge that the defect held. A relaxation stops, often at its first step in the second functional, once it is predicted to gain under 4 meV more in the first or 8 meV in the second, and that gain is counted. One that runs out of steps may have up to 50 meV left. The size correction (after Kumagai and Oba) uses a static permittivity of 8.6 to 8.7 by axis.", "The remaining notes are on the crystal's structure and ground state.", "The gap in r²SCAN+rVV10 is typically 20 to 30% too narrow, by our tests.", "With spin–orbit coupling a gap in r²SCAN+rVV10 is usually too narrow, so it needn't be nearer the real one than the gap without."], "caution": "Some of these results are doubtful; see the notes after them.", "structure": {"cell": {"a": 4.589, "c": 6.454}, "sites": [["Mg", "1a", 0, 0, 0], ["Cd", "1c", 0.5, 0.5, 0.5], ["Te", "2g", 0, 0.5, 0.2445]], "relaxed_in": "r²SCAN+rVV10", "starting_structure": "a calculated one from the Materials Project"}, "values": {"host_band_gap_eV": 2.37, "stable_charges": null, "transition_levels": [{"charges": "+1/0", "above_valence_band_eV": null, "below_conduction_band_eV": null}, {"charges": "0/-1", "above_valence_band_eV": null, "below_conduction_band_eV": null}]}, "ground_state": {"method": "r²SCAN+rVV10", "program": "our DFT code", "energy_above_hull_meV_per_atom": 3, "magnetic_order": "none"}, "notes_on_the_results": {"notes": ["VASP then ran HSE06 on four of the defect's structures and on the perfect cell, with the atoms held. Those are the states that were stable in r²SCAN or might become so, and the hybrid hasn't tested any other charge. The valence-band top is the perfect cell's highest level, moved by r²SCAN's step from its k-point to the true top, and the gap of 2.4 eV is HSE06's by our DFT code. These values leave out spin–orbit coupling, which narrows the ground state's gap by 0.25 eV.", "As the Fermi level rises through the gap, the defect's charge seems to go from +1 to 0, then −1. (+1/0) isn't settled: at a charge of 0, the study in r²SCAN, with self-interaction taken out, traps its electron, and the hybrid binds it less than that study does, and by under 0.6 eV if at all, on a structure from that study. Whatever that state's energy, the charges +1 and −1 cross 2.10 eV above the valence-band top and 0.26 eV below the conduction-band bottom, so the donor level is at least that deep. (0/−1) isn't settled: at a charge of 0, the study in r²SCAN, with self-interaction taken out, traps its electron, and the hybrid binds it less than that study does, and by under 0.6 eV if at all, on a structure from that study. The charge of −1 may not be stable at all, since the state at a charge of 0 may lie lower.", "Counting from the valence-band top, the study from r²SCAN+rVV10's energies, in the same gap, has (+1/0) at 1.75 eV; (0/−1) unsettled at 2.28 eV. That study's energy at a charge of 0 isn't plain r²SCAN's, whose self-interaction tends to spread a carrier. The trapped electron's energy is taken from its orbital, as calculated in the same structure without that carrier. Not all of that study's levels are settled.", "At a charge of +1, it has 4 Te at 2.80 Å, where Cd had 4 Te at 2.83 Å. At a charge of −1, it has 3 Te at 3.04 Å, 2 Mg at 3.21 to 3.24 Å and 1 Cd at 3.29 Å, where Cd had 4 Te at 2.83 Å (of which 1 Te is now 4.41 Å away), and lies 2.0 Å off the site.", "With self-interaction taken out, the study in r²SCAN traps an electron 0.61 eV from the conduction-band bottom, at a charge of 0. Methods can differ by half an eV or more on such a carrier, even on one structure.", "These further numbers aren't settled. A state at a charge of 0 isn't counted, since a carrier is bound less than in r²SCAN with its self-interaction taken out. If it is counted, then by HSE06's own states, at +1, 0 and −1, (+1/0) lies 0.27 eV below the conduction-band bottom, and (0/−1) lies 0.26 eV below the conduction-band bottom.", "At a charge of −1 it has moved so far that it is really an interstitial beside a vacancy. Only the nearest neighbours are listed, so longer bonds may be left out."]}, "run_times": {"this_property": ["Our DFT code, r²SCAN single point, 2 runs (4 atoms): 6 s (64 k-points) and 6 s (256 k-points) on 4 vCPUs (AMD EPYC).", "Our DFT code, r²SCAN single point with band energies, 3 runs (4 atoms): from 4 s (245 k-points, bands at 4 k-points) to 9 s (64 k-points, bands at 66 k-points) on 4 vCPUs, summing to 19 s.", "Our DFT code, HSE06 single point with band energies (4 atoms, 64 k-points, bands at 1 k-point): 11 s on 16 vCPUs (AMD EPYC).", "Our DFT code, r²SCAN DFPT Γ-point phonons, permittivity and Born charges with their ground state (4 atoms, 108 k-points, further k-points of its own for the field's response): 1.9 min on 4 vCPUs (Intel Xeon Platinum 8259CL).", "pydefect, finite-size charge corrections, 17 runs: 2 to 3 s each on 4 vCPUs, summing to 36 s.", "Its runs, timed or not, include those on the perfect crystal, and the semilocal search for the defect's structures."]}}